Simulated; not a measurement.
{"formula": "NiPd5", "space_group": "P4/mmm", "property": "band gap", "method": {"name": "HSE06, without phonons or spin–orbit coupling", "program": "dft", "known_error": "In our tests HSE06 closed several narrow gaps, of up to 0.3 eV, and an optical one of 0.75 eV. A zero can also be false where the real crystal has a lower symmetry."}, "notes": ["The remaining notes are on the crystal's structure and ground state.", "r²SCAN can give a metal moments that are too large, or that the real one lacks, and can choose the wrong order."], "structure": {"cell": {"a": 2.753, "c": 11.313}, "sites": [["Ni", "1a", 0, 0, 0], ["Pd", "1d", 0.5, 0.5, 0.5], ["Pd", "2g", 0, 0, 0.3252], ["Pd", "2h", 0.5, 0.5, 0.1483]], "relaxed_in": "r²SCAN", "starting_structure": "a calculated one from the Alexandria database"}, "values": {"band_gap_eV": 0.0}, "ground_state": {"method": "r²SCAN", "program": "dft", "energy_above_hull_meV_per_atom": 2, "band_gap_eV": 0.0, "magnetic_order": "ferromagnetic"}, "notes_on_the_results": {"notes": ["Neither spin has a gap at the Fermi level in HSE06."]}, "run_times": {"this_property": ["HSE06 single point with band energies (6 atoms, 200 k-points, bands at 10 k-points, spin-polarised): 4.5 min on 16 vCPUs (AMD EPYC).", "HSE06 single point (6 atoms, 200 k-points, spin-polarised): 55 s on 16 vCPUs (AMD EPYC).", "Together these used 86 vCPU-minutes."]}}